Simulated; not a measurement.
{"formula": "Sr2TiO4", "space_group": "I4/mmm", "property": "the electronic and static permittivities, Born charges and optical vibrations at Γ", "method": {"name": "the dielectric response, starting from the crystal as relaxed in r²SCAN+rVV10", "program": "our DFT code", "run_in": "r²SCAN+rVV10", "as_run": ["Our DFT code calculated the response to a field by perturbation theory in r²SCAN, and the vibrations at Γ from displacements in r²SCAN+rVV10, for the relaxed crystal."], "by_quantity": ["birefringence: r²SCAN, of the electrons alone, at long wavelengths; in size", "electronic permittivity: r²SCAN", "refractive index: r²SCAN, of the electrons alone, at long wavelengths"], "in_general": "Perturbation theory gives the electronic permittivity and, except in most magnets, the Born charges. Where it can't take the ground state's functional, another stands in. Harmonic vibrations give the ions' part. Against measurements, r²SCAN's electronic permittivity was typically 5% off (HSE06's 2%), at worst 31% high or 66% low, and the top frequency 3%. Across 120 crystals, r²SCAN's static permittivity was typically 4% off below 20, and 21% above. Our DFT code gives the electrons' response and force constants. A repeat uses VASP. Our own scripts take slopes where runs give only forces or Berry phases, impose symmetry and sum rules, find the modes, and apply Gonze and Lee's formulas."}, "notes": ["Our DFT code calculated the response to a field by perturbation theory in r²SCAN, and the vibrations at Γ from displacements in r²SCAN+rVV10, for the relaxed crystal."], "values": {"electronic_permittivity": "4.55 (in r²SCAN)", "static_permittivity": 49.5, "refractive_index": "2.134 (in r²SCAN)", "birefringence": "0.052 (in r²SCAN)", "lowest_optical_vibration_at_Γ_in_cm⁻¹": 121, "highest_vibration_at_Γ_without_the_longitudinal_shift_in_cm⁻¹": 570, "highest_vibration_at_Γ_with_the_longitudinal_shift_in_cm⁻¹": 742}, "structure": {"cell": {"a": 3.876, "c": 12.552}, "sites": [["Sr", "4e", 0, 0, 0.3546], ["Ti", "2a", 0, 0, 0], ["O", "4c", 0, 0.5, 0], ["O", "4e", 0, 0, 0.1582]], "relaxed_in": "r²SCAN+rVV10", "starting_structure": "a measured one from the Crystallography Open Database"}, "notes_on_the_results": {"notes": ["Electronic permittivity ε∞, with the ions held: 4.63 in the plane of a and b and 4.41 along c, with a mean of 4.55. Well below the gap and above the vibrations, the mean gives a refractive index of 2.134, and the birefringence is 0.052, with the lower index for a field along c.", "Born charges in e, as means over directions: Sr +2.47, Ti +6.28 (principal values +5.13, +6.86 and +6.86), O1 −2.99 (principal values −5.45, −2.00 and −1.53), O2 −2.62 (principal values −3.72, −2.06 and −2.06).", "Static permittivity, with the ions free and the cell held: 65.2 in the plane of a and b and 18.2 along c, with a mean of 49.5. Of the 45.0 that the ions add to the mean, 30.0 comes from the vibration at 147 cm⁻¹ (kinetic energy 77% O and 23% Sr) and 8.13 from that at 196 cm⁻¹ (83% Ti and 15% Sr). The polar vibrations' mean frequency, weighted by what each adds and taken over inverse squares, is 164 cm⁻¹.", "Optical vibrations at Γ, without the longitudinal shift, in cm⁻¹: 121 (×2), 147* (×2), 196* (×2), 208, 222*, 246* (×2), 281 (×2), 313, 354*, 494*, 558* (×2), 570. Those marked * are infrared-active. The lowest one's kinetic energy is 100% Sr, and the highest one's 100% O. With the field that a long polar wave brings, the highest frequency in any direction is 742 cm⁻¹, and that vibration's kinetic energy is 81% O and 17% Ti."]}, "run_times": {"this_calculation": ["Our DFT code, r²SCAN+rVV10 finite-difference Γ-point phonons with their ground state (7 atoms, 147 k-points): 81 s on 16 vCPUs (Intel Xeon).", "Our DFT code, r²SCAN DFPT permittivity and Born charges with their ground state (7 atoms, 147 k-points, 256-point k-mesh for the field's response in a reduced basis): 6.0 min on 4 vCPUs (Intel Xeon).", "Together these used 46 vCPU-minutes."]}}